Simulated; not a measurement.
{"formula": "ScNi2In", "space_group": "Fm-3m", "property": "vacancy", "of": {"defect": "Sc vacancy", "charge": 0}, "method": {"name": "r²SCAN supercell, relaxed in a fixed cell", "program": "dft", "known_error": "In 25 pure metals the vacancy's energy was 0.3 eV from the measured one on average and up to 1.1 eV off; no alloy or metallic compound was checked, and of magnetic compounds only two oxides, whose O vacancies were 0.3 and 0.9 eV too high."}, "notes": ["It is in a supercell of 64 atoms that repeats every 10.8 Å.", "In the compound the chemical potential of Sc is at most its element's, and wherever it is lower, the vacancy costs less by as much."], "caution": "Some of these results are doubtful; see the notes after them.", "values": {"formation_energy_with_its_atom_put_in_its_element_eV": 2.3, "the_same_with_no_atom_moved_eV": 3.72, "element_as": "hcp Sc (space group P6_3/mmc, ferromagnetic in r²SCAN, unlike the real metal; the moments lower that metal by about 40 meV per Sc atom)", "change_of_net_moment_muB": null}, "structure": {"cell": {"a": 6.221}, "sites": [["Sc", "4a", 0, 0, 0], ["Ni", "8c", 0.25, 0.25, 0.25], ["In", "4b", 0.5, 0.5, 0.5]], "relaxed_in": "r²SCAN", "starting_structure": "a calculated one from the Materials Project"}, "ground_state": {"method": "r²SCAN", "program": "dft", "energy_above_hull_meV_per_atom": 7, "magnetic_order": "none"}, "notes_on_the_results": {"notes": ["Relaxing moves the nearest atoms: 8 Ni by 0.15 to 1.16 Å inwards; 6 In by 0.13 Å outwards. The distances that shorten by 0.4 Å or more, to under 3.6 Å, are 12 Ni–Ni from 3.11 to 2.49 Å and 6 Ni–Ni from 4.40 to 2.50 Å.", "A learned potential (PET-OMat) gave DFT its first guess. It also pushed the atoms around this vacancy to look for other minima, and the lowest that it reached in that way led DFT to the form that counts. Such a search can miss a still lower one. Also relaxed: the same site from the undistorted crystal, 1.01 eV higher (its largest move is Ni's 0.49 Å and its shortest new contact is Ni–Ni at 2.54 Å). That comparison is only on the relaxation's coarser k-points.", "It came out with a moment of 1.5 μB, which isn't settled, since r²SCAN gives false moments to some non-magnetic metals."]}, "run_times": {"this_property": ["The learned potential PET-OMat, relaxations of a supercell with a vacancy (63 atoms, 1 defect position): 53 s on 16 vCPUs (AMD EPYC).", "r²SCAN relaxation in a fixed cell, 4 runs (3×3×3 k-mesh): from 27 s (63 atoms, 4 steps) to 69 s (63 atoms, spin-polarised, 4 steps) on 16 vCPUs (AMD EPYC), summing to 2.7 min.", "r²SCAN single point, 9 runs (63 atoms, spin-polarised): from 27 s to 5.3 min (both of those: 3×3×3 k-mesh) on 16 vCPUs (AMD EPYC), summing to 19 min.", "r²SCAN single point, 2 runs (4 atoms): 4 s (432 k-points) and 8 s (3,456 k-points) on 4 vCPUs (AMD EPYC).", "Together these used 6.0 vCPU-hours.", "Its runs, timed or not, include those on the perfect crystal, but not any shared ones behind its element's energy."]}}